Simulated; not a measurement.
{"material": "amorphous Sn₇₄Zn₁₇Ge₉ oxide", "family": "amorphous oxide semiconductors", "design": {"base": "Sn", "second": "Zn", "second_percent": 17, "third": "Ge", "third_percent": 9, "fourth": null, "fourth_percent": 0}, "nominal_atomic_percent": {"Ge": 3.18, "O": 64.66, "Sn": 26.15, "Zn": 6.01}, "method": "One cell of this glass, which learned potentials quenched from the melt and DFT then relaxed. One cell's values scatter about the glass's. Springs kept the hot anions from pairing. So fast a quench leaves more disorder than a real glass has, and the composition may really crystallise or unmix. VASP then calculated the cells in r²SCAN+rVV10 at one k-point, without spin. A cell counts as relaxed if no force is over 0.15 eV/Å. A learned potential proposes how the ions follow a strain or a field, and directions in which it slides are pinned. That can leave one cell's modulus a fifth too high. The moduli are Voigt's averages, an upper bound. Neighbours are counted within 1.32 times the cation's usual distance to its three nearest anions, and their means are over the cations. The mean bond length averages each kind of bond's median. The formation energy is from the elements' crystals and molecules, whose runs had their own cutoff and k-meshes, with no correction. The electrons' responses are plain r²SCAN's. ε∞ is from our DFT code, by perturbation theory on a 3×3×3 mesh, with the cells as VASP had relaxed them. The ions' part of κ is VASP's, with Born charges from a finite field at one k-point. The spectrum is VASP's, of independent electrons on a 3×3×3 mesh, with the empty bands raised by HSE06's shift. Tauc's line is fitted where α is 30,000 to 200,000 per cm, and no gap is given where it ends well below the cells' lowest transitions. The index is at 633 nm, from our DFT code's ε∞, with that spectrum's dispersion.", "check_against_measurements": {"summary": "Against measurements on dense films and bulk glasses of oxides and oxynitrides, this method's mean error, and its root-mean-square error in a change, were: density 1% low and 5% (45 cases); Young's modulus 18% low and 21% (29 cases); index 1% high and 3% (34 cases); dielectric constant κ 3% low and 37% (76 cases); Tauc gap 13% low and 23% (31 cases, and 1 with no value). Over amorphous materials of all sorts, they were 1% high and 2% for 50 bond lengths, and 1% high and 13% for 53 coordination numbers. No formation energy or thermal conductivity was compared. Those cases had ε∞ from VASP's finite field at one k-point, so the index and κ with our DFT code's ε∞ haven't been compared with measurements.", "properties": {"density": {"bar": "met", "least_change_taken_as_resolved": "12%"}, "Young's modulus": {"bar": "missed, with an error in a change of 21% (23% among films), against a bar of 11% and 64% for predicting no change", "least_change_taken_as_resolved": "26%"}, "refractive index": {"bar": "missed, with an error in a change of 4.1% among films, against a bar of 3.5% and 19% for predicting no change", "least_change_taken_as_resolved": "7%"}, "dielectric constant κ": {"bar": "missed, with an error in a change of 37% (45% among films), against a bar of 15% and 90% for predicting no change", "least_change_taken_as_resolved": "57%"}, "mean bond length": {"bar": "missed, with an error in a change of 2.7% among films, against a bar of 2% and 22% for predicting no change", "least_change_taken_as_resolved": "4%"}, "mean coordination number": {"bar": "missed, with an error in a change of 13% (15% among films), against a bar of 10% and 69% for predicting no change", "least_change_taken_as_resolved": "17%"}}}, "atoms_in_the_cell": {"Ge": 3, "O": 64, "Sn": 26, "Zn": 6}, "density_g_per_cm3": 6.466, "youngs_modulus_gpa": 98.785, "mean_coordination": 5.743, "mean_bond_length_angstrom": 2.042, "formation_energy_ev_per_atom": -1.713, "static_dielectric_constant": 15.922, "refractive_index": 2.14, "bulk_modulus_gpa": 89.944, "shear_modulus_gpa": 37.505, "electronic_dielectric_constant": 4.34, "hse06_gap_between_levels_at_gamma_ev": 2.266, "failures": [], "structure_from_the_learned_potential": {"cubic_cell_side_angstrom": 10.676, "positions_angstrom": {"Ge": [[2.286, 9.988, 9.846], [10.036, 4.025, 10.336], [7.116, 5.185, 7.805]], "O": [[8.831, 0.222, 3.641], [3.113, 4.938, 3.308], [0.021, 2.447, 9.431], [1.868, 2.409, 4.721], [5.827, 6.671, 7.954], [2.22, 1.229, 10.517], [0.16, 3.289, 1.161], [8.485, 3.819, 7.707], [1.339, 10.213, 4.77], [5.586, 5.838, 4.463], [9.127, 0.799, 0.81], [10.058, 2.947, 4.106], [6.216, 10.136, 3.31], [9.596, 5.4, 0.904], [5.484, 8.198, 0.123], [9.728, 1.902, 6.451], [6.887, 8.486, 5.697], [6.93, 1.802, 8.277], [0.288, 5.33, 3.136], [0.728, 0.683, 2.508], [7.851, 5.865, 9.269], [6.574, 0.333, 6.133], [7.901, 5.623, 6.293], [7.896, 2.821, 2.277], [1.892, 7.674, 3.175], [5.812, 4.415, 1.863], [0.171, 4.606, 6.016], [3.23, 2.817, 2.15], [0.292, 7.628, 10.535], [4.046, 0.562, 5.467], [8.429, 3.266, 10.195], [10.363, 8.7, 2.146], [4.175, 10.542, 10.295], [2.457, 9.076, 0.886], [8.497, 7.996, 7.869], [6.296, 9.524, 8.419], [3.471, 0.256, 2.608], [0.444, 10.23, 10.288], [7.165, 2.962, 5.372], [0.417, 7.178, 7.558], [8.114, 4.872, 3.889], [7.417, 9.768, 1.205], [2.031, 10.657, 8.143], [4.613, 3.22, 5.152], [0.021, 5.118, 9.091], [4.378, 6.817, 1.97], [4.076, 3.249, 10.486], [4.533, 8.492, 3.694], [8.818, 10.668, 8.696], [2.188, 5.884, 0.769], [3.845, 8.653, 6.14], [4.578, 5.694, 10.313], [7.493, 7.567, 2.865], [8.443, 7.931, 10.45], [2.38, 5.857, 5.53], [6.056, 1.463, 0.465], [3.074, 6.052, 8.221], [4.407, 1.652, 8.079], [3.003, 8.427, 9.193], [9.663, 9.905, 5.946], [2.39, 3.646, 7.94], [5.64, 1.95, 3.124], [9.37, 7.402, 4.64], [5.696, 4.085, 7.711]], "Sn": [[6.806, 7.757, 9.311], [1.396, 5.415, 7.4], [7.979, 9.801, 7.047], [9.395, 9.498, 0.461], [5.695, 2.169, 6.58], [5.949, 8.48, 2.09], [3.645, 6.737, 4.033], [3.658, 1.834, 3.951], [1.803, 9.679, 2.779], [5.348, 9.692, 5.121], [5.723, 0.569, 9.26], [3.515, 7.401, 0.165], [3.869, 4.698, 1.394], [4.057, 4.406, 8.834], [6.182, 3.856, 3.793], [7.379, 0.834, 2.313], [9.439, 4.096, 2.528], [9.751, 6.948, 9.124], [8.999, 3.754, 5.752], [3.973, 1.429, 0.926], [7.446, 6.762, 4.705], [8.947, 1.962, 8.475], [1.489, 4.341, 4.434], [0.368, 1.361, 0.636], [10.423, 0.884, 4.734], [0.558, 6.787, 1.689]], "Zn": [[4.056, 7.574, 7.628], [2.266, 1.833, 8.389], [2.545, 10.111, 6.358], [10.273, 8.064, 6.123], [8.953, 8.951, 3.569], [6.86, 3.353, 0.615]]}}, "structure_relaxed_by_dft": {"cubic_cell_side_angstrom": 10.663, "positions_angstrom": {"Ge": [[2.287, 9.985, 9.856], [10.04, 4.018, 10.325], [7.127, 5.153, 7.794]], "O": [[8.784, 0.205, 3.652], [3.124, 4.94, 3.293], [0.053, 2.406, 9.421], [1.874, 2.438, 4.704], [5.839, 6.631, 7.937], [2.204, 1.232, 10.582], [0.173, 3.28, 1.171], [8.485, 3.788, 7.701], [1.374, 10.2, 4.818], [5.578, 5.852, 4.458], [9.103, 0.84, 0.847], [10.025, 2.912, 4.1], [6.178, 10.116, 3.289], [9.576, 5.385, 0.893], [5.465, 8.169, 0.088], [9.749, 1.879, 6.473], [6.874, 8.458, 5.691], [6.968, 1.733, 8.244], [0.285, 5.327, 3.116], [0.714, 0.633, 2.591], [7.862, 5.828, 9.267], [6.606, 0.32, 6.108], [7.913, 5.597, 6.276], [7.88, 2.832, 2.27], [1.845, 7.65, 3.174], [5.79, 4.418, 1.851], [0.179, 4.599, 5.993], [3.222, 2.826, 2.145], [0.379, 7.559, 10.44], [4.086, 0.607, 5.454], [8.446, 3.232, 10.177], [10.28, 8.676, 2.037], [4.162, 10.527, 10.292], [2.473, 9.057, 0.91], [8.483, 7.957, 7.853], [6.311, 9.498, 8.422], [3.474, 0.281, 2.611], [0.448, 10.218, 10.33], [7.176, 2.947, 5.353], [0.419, 7.157, 7.513], [8.094, 4.885, 3.858], [7.357, 9.783, 1.153], [2.001, 0.046, 8.183], [4.628, 3.25, 5.14], [0.035, 5.081, 9.055], [4.379, 6.853, 1.966], [4.04, 3.233, 10.456], [4.419, 8.536, 3.71], [8.834, 10.596, 8.775], [2.184, 5.867, 0.778], [3.879, 8.738, 6.221], [4.562, 5.666, 10.292], [7.43, 7.568, 2.853], [8.454, 7.896, 10.437], [2.385, 5.877, 5.516], [6.053, 1.483, 0.444], [3.094, 6.035, 8.202], [4.428, 1.632, 8.051], [2.986, 8.428, 9.169], [9.672, 9.902, 5.986], [2.372, 3.631, 7.897], [5.638, 1.958, 3.11], [9.362, 7.412, 4.593], [5.711, 4.041, 7.715]], "Sn": [[6.807, 7.715, 9.301], [1.411, 5.412, 7.376], [7.977, 9.762, 7.057], [9.308, 9.555, 0.354], [5.696, 2.144, 6.554], [5.893, 8.477, 2.064], [3.647, 6.729, 4.021], [3.662, 1.866, 3.948], [1.873, 9.652, 2.829], [5.35, 9.685, 5.122], [5.701, 0.562, 9.236], [3.489, 7.378, 0.137], [3.85, 4.691, 1.375], [4.051, 4.363, 8.797], [6.187, 3.866, 3.782], [7.355, 0.844, 2.311], [9.426, 4.093, 2.53], [9.76, 6.926, 9.088], [9.005, 3.73, 5.754], [3.985, 1.444, 0.924], [7.45, 6.756, 4.699], [8.95, 1.927, 8.481], [1.496, 4.363, 4.412], [0.373, 1.335, 0.738], [10.398, 0.846, 4.735], [0.529, 6.807, 1.651]], "Zn": [[4.085, 7.568, 7.627], [1.918, 1.912, 8.514], [2.592, 10.203, 6.43], [10.312, 8.063, 6.056], [8.914, 8.919, 3.462], [6.859, 3.375, 0.595]]}}, "run_times": ["r²SCAN response to a field in our DFT code, 4 runs (99 atoms): 25 to 37 s each on one H100."]}